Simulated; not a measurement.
{"film": "Rh", "face": "Rh(100)", "precursor": "RhCp(CO)2", "co_reactants": ["NH3"], "abbreviations": {"CpH": "cyclopentadiene, C5H6", "Cp": "cyclopentadienyl, C5H5"}, "about": "A calculated cycle of thermal atomic layer deposition (ALD), in growth on one face of the film itself, so it says nothing of nucleation on another material. Its values are calculated, and use a measurement only where they say so. The precursor and the process may never have been tried, and volatility wasn't calculated. * marks an adsorbed species, (g) a gas and (s) a solid. Formulas show which atoms are joined, and no multiple bonds.", "caveat": "In rev-vdW-DF2's tests of this slab with Cl, CO and an adatom, a finer k-mesh than the energies' moved an energy of adsorption by up to 0.01 eV (0.6%), a wider cell (where the site was the same) by 0.007 eV (0.4%), and more held layers by 0.02 eV (1.1%), where the percentages are of those energies' mean size.", "series": ["Thermal ALD on Rh(100) with NH3, in which the metal's precursor changes", "Thermal ALD on Rh(100) from RhCp(CO)2, in which the co-reactant changes", "Thermal ALD from RhCp(CO)2 and NH3, in which the film or its face changes"], "conditions": "RhCp(CO)2 at 10 Pa for 2 s, then NH3 at 100 Pa for 10 s, each followed by 5 s in vacuum.", "method": {"slab": "The slab was cut from the crystal at rev-vdW-DF2's lattice (a = 3.811 Å), and is 7.6 Å thick, with its lowest 60% of atoms held. In rev-vdW-DF2 its surface energy is 14% above that of the lowest face that was tried, (111).", "dft": "Plane-wave PAW DFT in our DFT code. Each adsorbed fragment and each step was calculated alone on a slab about 11 to 14 Å wide. Learned potentials proposed poses and paths, and rev-vdW-DF2 gave the structures and the adsorbates' harmonic vibrations. r²SCAN+rVV10, optB88-vdW and RPBE are single points on those. optB88-vdW is close kin to rev-vdW-DF2, so their agreement shows little. RPBE has no dispersion, and can leave a molecule unbound on those structures, which acts as a false barrier to its landing, so its kinetics means little for bulky precursors.", "network": "The steps were listed by rule: the loss of each ligand, the scissions of small fragments, chosen transfers of H and of ligands, and the ways to volatile products. A step outside that list may be faster. A metal complex or silane that any of our cycles doses is taken only in the pose in which it lands, even where a step makes it on the face. Some have a form that is lower by 0.2 to about 2 eV, so such a step can be far too slow. A larger ligand breaks down only by the one or two routes that a rough search with the learned potential PET-MAD found easiest, and takes H in one order. That choice matters: for one Ru precursor, adding other cycles' carbon fragments cut the growth 7 to 600 times, and the precursor's own deposition thousands of times.", "rates": "Harmonic transition-state theory, on the adsorbates' own modes less a saddle's lowest, with those under 50 cm⁻¹ raised to that, and ideal gases with their full entropy. There's no tunnelling, and equivalent paths count once. Diffusion and a molecule's landing in its adsorbed state are assumed to have no barrier. An atom joins or leaves a solid, with no barrier, as a bare adatom. On a flat face a lone one usually lies well above the solid, so the last ligand may leave more easily at a real step or island. A metal atom can also do so with one of the face's O, as at a kink, and in a further run with one halogen. Either can give etching, which may or may not be real. Where DFT's layers of a compound film's own elements, or of Al or Zn, gather into islands, atoms also pass straight between those and the solids, which can speed etching as well as growth, though a step's values are a lone adatom's. Other atoms first have to leave theirs.", "simulation": "Our own mean-field rate equations, with 15 sites a nm² and nothing fitted to measurements, ran from the clean face for up to 100 cycles. Residues can go on building up for thousands, so even a growth that isn't marked as still changing may later fall, or stop. By-products never return, one with a metal, Si or B but no C or H leaves no faster than its vapour pressure in that functional allows (where it isn't also a reactant, and the calculated solids and 100 Pa of O2 can make it up; RPBE's is often many powers of ten above the others', and can give false etching), and the face keeps its structure. In a cycle, residues stay on top and block the face, and a solid that their chemical potentials favour is only noted. The precursor was also run by itself, on the steps that all its cycles on this face share, and once more with its metal's carbides, nitrides, oxides and phosphides free to grow and one atomic layer of the film within reach. Any carbon of its own can also become graphite, with no barrier, in a third such run, and in no other. In those three its own O, and its N except on a nitride, are crowded as its other fragments are. No other solid has a surface of its own, so the model can miss the growth of an oxide that ends a real window. The cycles ended sooner only where they repeated exactly, or were very slow to integrate. Any others are marked as still changing if their deposit varied by over 5% plus 0.005 atoms a nm² in the last 30, unless they swing. A swing's mean can depend on the time steps. Bare foreign adatoms that are under 1e-20 a site name no solid, unless the face also holds islands of them, or bare carbon chains.", "crowding": "A fragment's binding weakens as in DFT's layers of it, or of one with the same two or more atoms other than H, and steeply beyond the densest, which a small cell can make too sharp for a large ligand. Any other, and NH3, is raised by the layer's spreading pressure times its van der Waals footprint, and if it's volatile by at most its binding. Any attraction in DFT's layers is left out, unless single atoms gather into islands. A gas with a calculated vapour pressure counts as volatile above 1e-4 Pa, a sharp switch that can itself start or stop the growth. Only this cycle's own layers lend their curves, so another cycle on this face may crowd the same fragment differently. A molecule that may lie on top of the layer takes almost no room, so one that evaporates slowly can pile up past a layer. A metal complex's saddle is raised as its reactants are, and any other by the mean of its two sides. There are no hydrogen bonds between unlike species, so NH3 and H2O are hindered too much. In 5678 of our rev-vdW-DF2 calculations of a fragment or a saddle in a layer of another, made after this rule was chosen, the mean rise was 0.52 eV, and 0.80 eV by this rule, whose mean error was 0.50 eV (77% of the rises' mean size). 40% of those layers were of O, CO, Cl or F, and 75% on pure metals. A full layer can jam, since a step's products need their whole size in it, which can give a false lack of growth. Growth can be very sensitive to those sizes: making one residue 7% smaller cut one cycle's a hundredfold, and giving fragments that differ only in H their own sizes, in place of one, moved some onsets by over 200 K, in several functionals alike. The model also assumes that H crowds only H, that bare metal atoms crowd only each other, that a co-reactant's own O, N, halogen, Si, B, Al or Zn species crowd only each other (but for O beside a halide or oxide precursor), and that all the rest crowd each other. In DFT's layers those groups do crowd each other. The assumption stands in for a real layer's defects and for reactions on top of it, so the groups' amounts can add up to more than a real face holds. One further run has a single group. Where a layer was calculated in two cells, and its lone fragment binds more strongly in the wider one than in the narrower, that gain is left out, as is any smaller repulsion."}, "checks_against_measurements": ["This model missed our pass mark against published processes (70% of each outcome right, and temperatures within 50 K, better than guessing their median and 75% in order). So did an earlier version, whose cases guided its changes. It ran at its own doses, on flat faces, and is fitted to no case, but wasn't built blind to any. Growth counted, self-limited or not, at any temperature that the paper tried, unless one foreign solid stayed favoured. The figures are rev-vdW-DF2's. Its new cases are too few for a pass. Of 6 processes that grew the metal, it grew it in 3, but all of those are just old cases with one more dose. In 6 that grew an oxide or a nitride, it grew no metal, but nothing else either. For 7 precursors, its temperatures of decomposition were a mean 219 K from the published ones (42% of the absolute temperature; +162 K with its sign), or 120 K (23%; +40 K) if their carbon can become graphite, against 85 K for guessing their median. Many of the published ones are only upper bounds, and one is disputed. On the old cases, which are no test of the changes, it grew the metal in 19 of the 24 that did (RPBE in 4, and rev-vdW-DF2 in 2 if every adsorbate crowds every other), and wrongly in 3 of the 11 that didn't. It was off by 78 K (16%; +58 K) in 18 lowest reported temperatures of growth, against 47 K for guessing, and by 267 K (50%; +255 K) in 8 of decomposition, or 126 K (24%; +37 K) with graphite, against 86 K. Temperatures outside 50 to 650 °C count as those ends, and without graphite 9 of the 15 precursors didn't decompose below 650 °C. Most of the processes that grew the metal burn the ligands of Ru, Rh or Ir, and none confirms the model's growth from a chloride, or of a silicide or an aluminide.", "The model also missed our pass mark on published processes for Co, Cu, Ni, Pt, W and four nitrides, with no silicide or aluminide among them. They were listed beforehand, but the model was then changed after runs on closely related cycles, and a few weren't calculated. In rev-vdW-DF2 it grew the metal in 13 of 15 that did (7 if every adsorbate crowds every other, and 4 in RPBE), though two of those were only a Cu precursor's own decomposition. The count stayed at 13 until more of nitrogen's steps were added, which made it 14, but that came after these results had been seen, so the gain is no test. It grew the metal in just 2 of 12 more that had been set aside as poorer tests. It grew a conducting nitride in 2 of 10 that did, and only from 450 °C. Of 28 that gave an oxide, another nitride or nothing, it wrongly grew the conductor in 11 (4 with that crowding), and nothing in 14. With O₂ or O₃ as the only co-reactant, all 12 processes of Co, Cu, Ni and W really gave oxides, but it gave the metal in 7. It was off by a mean 122 K (23% of the absolute temperature; +89 K with its sign) in 11 lowest reported temperatures of growth, most of all on the nitrides, against 79 K for guessing their median. In 11 temperatures of decomposition, many only bounds and none on Cu or Ni, it was off by 264 K (51%; +264 K), or 135 K (26%; +84 K) with graphite, against 66 K. Those figures count as 650 °C the 2 that didn't grow below that, and the 7 that didn't decompose (1 with graphite).", "Against the tabulated enthalpies of 26 whole reactions of 12 precursors (halides, carbonyls and RuO₄), for each molecule of precursor, the mean absolute error was 1.57 eV (47% of the mean size) in rev-vdW-DF2, 1.59 (47%) in r²SCAN+rVV10, 1.94 (57%) in optB88-vdW and 1.76 (52%) in RPBE. Every one was too far uphill in every method, so the methods' spread doesn't show this error. VASP repeated three of them in all but RPBE, and was a further 0.05 to 0.36 eV uphill (2% to 13% of the error). In rev-vdW-DF2, 93 differences between them of over 0.3 eV (5.1 on average) were 15% off, and 95% had the right sign. So rev-vdW-DF2 missed our pass mark (0.5 eV and 15%). For 3 that burn two precursors' ligands, the mean absolute error was 5.53 eV (8.9% of the mean size) in rev-vdW-DF2, 4.46 (7.1%) in r²SCAN+rVV10, 5.67 (9.1%) in optB88-vdW and 4.88 (7.8%) in RPBE. So rev-vdW-DF2 missed our pass mark (the same).", "Against 15 barriers of small molecules on Ru, Rh, Ir and NiAl, derived from measurements (three are those of functionals that match molecular beams, one of them RPBE), the mean absolute error was 0.41 eV (46% of the mean size) in rev-vdW-DF2, 0.50 (55%) in r²SCAN+rVV10, 0.35 (39%) in optB88-vdW and 0.16 (18%) in RPBE. On average rev-vdW-DF2 put the 7 from the gas 0.56 eV (77%) too low, the 5 splittings on the surface 0.29 eV (31%) too low and the 3 recombinations 0.28 eV (22%) too high. In rev-vdW-DF2, 29 differences between them of over 0.2 eV (0.87 on average) were 58% off, and 86% had the right sign. So rev-vdW-DF2 missed our pass mark (0.2 eV and 25%, with differences under 50% off and 85% right in sign). RPBE met it. Trends between faces are barely tested. No measured case had a halogen, a precursor or a large ligand, or was on Mo or a silicide.", "Against 9 binding energies of H, O and small molecules on Ru, Rh and Ir, derived from measurements, the mean absolute error was 0.33 eV (29% of the mean size) in rev-vdW-DF2, 0.49 (43%) in r²SCAN+rVV10, 0.33 (29%) in optB88-vdW and 0.29 (25%) in RPBE. In rev-vdW-DF2, all of them were too strong. RPBE's error is mostly that of NH₃ and two alkanes, which it binds too weakly or not at all. In rev-vdW-DF2, 7 differences between them of over 0.2 eV (0.61 on average) were 25% off, and 100% had the right sign. So rev-vdW-DF2 missed our pass mark (0.2 eV and 25%, with differences under 50% off and 85% right in sign). Trends between faces are barely tested. No measured case had a halogen, a precursor or a large ligand, or was on Mo or a compound."], "this_network": {"fragments": 92, "steps": {"with a saddle": 133, "with no saddle on their lowest proposed path": 1, "with an estimated top": 1}, "layers": 18}, "how_steps_are_given": "Each functional's list is the reaction energy and the barrier (electronic, in eV), and log10 of the rate constant per second at 200, 300 and 400 °C. All are for the bare face, and count from reactants that lie apart, so crowding changes them. A rate is the constant times each reactant's coverage, and a landing's is for one site at its dose's pressure. The bonds and the prefactor are rev-vdW-DF2's, and the prefactor goes with the electronic barrier at 300 °C. The lists of fastest steps rank only scissions, chosen transfers and desorption, and not additions or most other reverse steps, which may be faster.", "cycle": {"simulation": "rev-vdW-DF2's at 425 °C", "outcome": "self-limited growth, with solid C favoured", "its last cycle's balance for each Rh atom, to two figures, without traces but with side reactions, which an endless supply of gas can make huge": "RhCp(CO)2(g) + 5200 NH3(g) → Rh(s) + 0.049 CpH(g) + 4.7 HCN(g) + 2 CO(g) + 7700 H2(g) + 2600 N2(g)", "route": "One closed route along that cycle's net flows, for one unit of Rh. Others run beside it, so its net reaction needn't be the balance.", "net": {"reaction": "RhCp(CO)2(g) + 5 NH3(g) → Rh(s) + 5 HCN(g) + 2 CO(g) + 15/2 H2(g)", "electronic energy, and free energy at 200, 300 and 400 °C with each gas at 1 bar, in eV": {"rev-vdW-DF2": [11.4, 4.1, 2.96, 1.8], "r²SCAN+rVV10": [12.63, 5.32, 4.18, 3.03], "optB88-vdW": [10.78, 3.47, 2.33, 1.18], "RPBE": [10.85, 3.55, 2.41, 1.25]}, "agreement": "The functionals agree on the sign at 300 °C, where they differ by up to 1.85 eV, or 62% of its mean size.", "by_other_methods": {"about": "Enthalpy at 298 K, partly from measurement. The gases and the solid's free atoms are in each method, in Gaussians, with rev-vdW-DF2's vibrations. The atoms condense by their elements' measured enthalpies of sublimation (CRC Handbook, 2000), and a compound forms from its elements in rev-vdW-DF2. It has no spin–orbit coupling, whose lowering of a heavy atom would put deposition further downhill. No rate or simulation uses it. Against the tabulated enthalpies of 12 reductions of gaseous halides and oxides by H₂, the mean absolute error was 0.46 eV (20% of the mean size) in ωB97M-V, 0.55 (23%) in ωB97M(2) and 0.35 (15%) in CCSD(T). So ωB97M-V missed our pass mark (0.5 eV and 15%). On the 26 reactions by which the slabs' methods were checked, the mean absolute error was 0.72 eV (21% of the mean size) in ωB97M-V, 0.85 (25%) in ωB97M(2) and 0.32 (9.4%) in CCSD(T). On the 3 that burn ligands, the mean absolute error was 1.68 eV (2.7% of the mean size) in ωB97M-V, 1.68 (2.7%) in ωB97M(2) and 0.32 (2.1%) in CCSD(T) (on the 1 that gave a value). No scored case had Rh or Ir.", "enthalpy_at_25_°C_eV": {"CCSD(T)": 8.52, "ωB97M-V": 8.77, "ωB97M(2)": 9.06}}}, "doses": [{"dose": "RhCp(CO)2", "sum": "RhCp(CO)2(g) → Rh(s) + CHCCHC* + 2 CO(g) + 3/2 H2(g) + C*", "steps": [{"step": "RhCp(CO)2(g) → RhCp(CO)2*", "rev-vdW-DF2": [-4.12, 0.0, 3.7, 3.7, 3.7], "r²SCAN+rVV10": [-4.75, 0.0, 3.7, 3.7, 3.7], "optB88-vdW": [-3.96, 0.0, 3.7, 3.7, 3.7], "RPBE": [-1.67, 0.0, 3.7, 3.7, 3.7]}, {"step": "RhCp(CO)2* → Rh(CO)2* + (Cp)*", "rev-vdW-DF2": [-0.82, 10.1, 10.6, 11.0], "r²SCAN+rVV10": [-0.84, 0.31, 9.7, 10.3, 10.8], "optB88-vdW": [-0.89, 0.16, 11.3, 11.6, 11.9], "RPBE": [-1.09, 0.03, 12.6, 12.7, 12.8], "bonds_at_the_saddle": "Rh–C 2.49 Å", "log10_prefactor": 13.0}, {"step": "(Cp)* → CHCHCHCHCH*", "rev-vdW-DF2": [0.54, 1.02, 2.1, 3.9, 5.2], "r²SCAN+rVV10": [0.43, 1.01, 2.1, 3.9, 5.2], "optB88-vdW": [0.61, 1.06, 1.7, 3.6, 4.9], "RPBE": [0.67, 1.07, 1.6, 3.5, 4.8], "bonds_at_the_saddle": "C–C 2.03 Å", "log10_prefactor": 12.8}, {"step": "CHCHCHCHCH* → CHCHCCHCH* + H*", "rev-vdW-DF2": [-0.42, 0.14, 12.4, 12.6, 12.7], "r²SCAN+rVV10": [-0.47, 0.14, 12.5, 12.6, 12.7], "optB88-vdW": [-0.42, 0.17, 12.1, 12.3, 12.5], "RPBE": [-0.39, 0.18, 12.0, 12.2, 12.4], "bonds_at_the_saddle": "C–H 1.53 Å", "log10_prefactor": 13.8}, {"step": "CHCHCCHCH* → CHCHCCHC* + H*", "rev-vdW-DF2": [0.38, 0.99, 3.9, 5.5, 6.7], "r²SCAN+rVV10": [0.3, 0.96, 4.2, 5.8, 6.9], "optB88-vdW": [0.46, 1.07, 3.0, 4.8, 6.1], "RPBE": [0.43, 1.03, 3.4, 5.2, 6.4], "bonds_at_the_saddle": "C–H 1.59 Å", "log10_prefactor": 14.2}, {"step": "CHCHCCHC* → CHCCHC* + CH*", "rev-vdW-DF2": [-0.61, 0.96, 4.0, 5.7, 6.8], "r²SCAN+rVV10": [-0.67, 1.0, 3.6, 5.3, 6.5], "optB88-vdW": [-0.46, 1.14, 2.1, 4.1, 5.5], "RPBE": [-0.57, 1.03, 3.3, 5.1, 6.3], "bonds_at_the_saddle": "C–C 1.71 Å", "log10_prefactor": 14.1}, {"step": "Rh(CO)2* → Rh(CO)* + CO*", "rev-vdW-DF2": [0.14, 0.18, 10.3, 10.6, 10.8], "r²SCAN+rVV10": [0.11, 0.11, 11.1, 11.3, 11.4], "optB88-vdW": [0.18, 0.22, 9.9, 10.2, 10.5], "RPBE": [0.23, 0.35, 8.6, 9.2, 9.6], "bonds_at_the_saddle": "Rh–O 3.03 Å", "log10_prefactor": 12.2}, {"step": "Rh(CO)* → Rh* + CO*", "rev-vdW-DF2": [-0.11, 0.23, 10.5, 11.0, 11.3], "r²SCAN+rVV10": [-0.09, 0.24, 10.4, 10.9, 11.2], "optB88-vdW": [-0.16, 0.17, 11.1, 11.5, 11.7], "RPBE": [-0.18, 0.12, 11.7, 11.9, 12.1], "bonds_at_the_saddle": "Rh–C 2.56 Å", "log10_prefactor": 13.0}, {"step": "CO* → CO(g)", "times": "2", "rev-vdW-DF2": [2.12, 2.12, -6.1, -2.3, 0.3], "r²SCAN+rVV10": [2.33, 2.33, -8.4, -4.2, -1.3], "optB88-vdW": [2.06, 2.06, -5.5, -1.8, 0.7], "RPBE": [1.66, 1.66, -1.3, 1.7, 3.7], "log10_prefactor": 16.3}, {"step": "CH* → C* + H*", "rev-vdW-DF2": [-0.2, 0.64, 7.6, 8.6, 9.3], "r²SCAN+rVV10": [-0.31, 0.61, 8.0, 9.0, 9.6], "optB88-vdW": [-0.14, 0.74, 6.7, 7.8, 8.7], "RPBE": [-0.11, 0.73, 6.7, 7.9, 8.7], "bonds_at_the_saddle": "C–H 1.39 Å", "log10_prefactor": 14.3}, {"step": "2 H* → H2*, with no saddle by assumption", "times": "3/2", "note": "Many starts of H2* fell apart as they relaxed on the learned potential PET-MAD, so the simulation lets it split and rejoin with no saddle, beside any path that has one. DFT didn't test that.", "reaction_energy_eV": {"rev-vdW-DF2": 0.99, "r²SCAN+rVV10": 1.2, "optB88-vdW": 0.89, "RPBE": 0.8}}, {"step": "H2* → H2(g)", "times": "3/2", "rev-vdW-DF2": [0.05, 0.05, 11.3, 11.2, 11.2], "r²SCAN+rVV10": [0.08, 0.08, 11.0, 11.0, 11.0], "optB88-vdW": [0.07, 0.07, 11.1, 11.1, 11.1], "RPBE": [-0.05, 0.0, 12.4, 12.1, 11.9], "log10_prefactor": 11.7}, {"step": "Rh* → Rh(s)", "reaction_energy_eV": {"rev-vdW-DF2": -0.83, "r²SCAN+rVV10": -0.84, "optB88-vdW": -0.76, "RPBE": -0.67}}]}, {"dose": "NH3", "sum": "CHCCHC* + 5 NH3(g) + C* → 5 HCN(g) + 6 H2(g)", "steps": [{"step": "CHCCHC* → CHCCH* + C*", "rev-vdW-DF2": [-0.34, 0.83, 4.8, 6.3, 7.3], "r²SCAN+rVV10": [-0.46, 0.79, 5.1, 6.6, 7.6], "optB88-vdW": [-0.3, 0.9, 4.0, 5.6, 6.8], "RPBE": [-0.29, 0.9, 4.0, 5.6, 6.8], "bonds_at_the_saddle": "C–C 1.89 Å", "log10_prefactor": 13.5}, {"step": "CHCCH* → CHC* + CH*", "rev-vdW-DF2": [-0.73, 0.86, 4.3, 5.8, 6.9], "r²SCAN+rVV10": [-0.85, 0.86, 4.3, 5.8, 6.9], "optB88-vdW": [-0.63, 0.95, 3.4, 5.1, 6.3], "RPBE": [-0.68, 0.93, 3.6, 5.2, 6.4], "bonds_at_the_saddle": "C–C 1.79 Å", "log10_prefactor": 13.4}, {"step": "NH3(g) → NH3*", "times": "5", "rev-vdW-DF2": [-1.17, 0.0, 5.3, 5.2, 5.2], "r²SCAN+rVV10": [-1.29, 0.0, 5.3, 5.2, 5.2], "optB88-vdW": [-1.16, 0.0, 5.3, 5.2, 5.2], "RPBE": [-0.64, 0.0, 5.3, 5.2, 5.2]}, {"step": "CHC* → C2* + H*", "rev-vdW-DF2": [0.84, 1.5, -1.5, 1.1, 2.9], "r²SCAN+rVV10": [0.73, 1.49, -1.4, 1.2, 3.0], "optB88-vdW": [0.82, 1.49, -1.4, 1.1, 3.0], "RPBE": [0.9, 1.55, -2.1, 0.6, 2.5], "bonds_at_the_saddle": "C–H 1.63 Å", "log10_prefactor": 14.3}, {"step": "C2* → 2 C*", "rev-vdW-DF2": [-1.88, 0.79, 4.3, 5.7, 6.7], "r²SCAN+rVV10": [-2.01, 0.79, 4.3, 5.7, 6.7], "optB88-vdW": [-1.68, 0.91, 3.0, 4.6, 5.8], "RPBE": [-1.75, 0.85, 3.7, 5.2, 6.3], "bonds_at_the_saddle": "C–C 1.80 Å", "log10_prefactor": 12.7}, {"step": "NH3* → NH2* + H*", "times": "5", "rev-vdW-DF2": [-0.17, 0.98, 3.0, 4.5, 5.6], "r²SCAN+rVV10": [0.96, 3.2, 4.7, 5.8], "optB88-vdW": [-0.14, 1.03, 2.4, 4.1, 5.2], "RPBE": [0.01, 1.15, 1.2, 3.0, 4.3], "bonds_at_the_saddle": "N–H 1.43 Å", "log10_prefactor": 13.1}, {"step": "NH2* → NH* + H*", "times": "5", "rev-vdW-DF2": [-0.17, 1.12, 3.4, 5.1, 6.4], "r²SCAN+rVV10": [-0.25, 1.15, 3.1, 4.9, 6.1], "optB88-vdW": [-0.1, 1.18, 2.8, 4.6, 5.9], "RPBE": [-0.01, 1.22, 2.3, 4.2, 5.6], "bonds_at_the_saddle": "N–H 1.56 Å", "log10_prefactor": 15.0}, {"step": "CH* → C* + H*", "values": "as above"}, {"step": "NH* → H* + N*", "times": "5", "rev-vdW-DF2": [0.2, 1.38, 0.4, 2.7, 4.3], "r²SCAN+rVV10": [0.18, 1.46, -0.4, 2.0, 3.8], "optB88-vdW": [0.23, 1.43, -0.1, 2.3, 4.0], "RPBE": [0.2, 1.39, 0.3, 2.6, 4.3], "bonds_at_the_saddle": "N–H 1.49 Å", "log10_prefactor": 14.9}, {"step": "C* + N* → CN*", "times": "5", "rev-vdW-DF2": [0.56, 2.21, -10.8, -6.7, -3.8], "r²SCAN+rVV10": [0.61, 2.33, -12.1, -7.8, -4.7], "optB88-vdW": [0.42, 2.18, -10.5, -6.5, -3.6], "RPBE": [0.42, 2.14, -10.1, -6.1, -3.3], "bonds_at_the_saddle": "C–N 1.87 Å", "log10_prefactor": 12.7}, {"step": "CN* + H* → HCN*", "times": "5", "rev-vdW-DF2": [0.09, 0.72, 5.1, 6.4, 7.4], "r²SCAN+rVV10": [0.23, 0.79, 4.3, 5.8, 6.9], "optB88-vdW": [0.06, 0.73, 4.9, 6.3, 7.3], "RPBE": [0.06, 0.72, 5.1, 6.4, 7.4], "bonds_at_the_saddle": "C–H 1.50 Å", "log10_prefactor": 12.7}, {"step": "HCN* → HCN(g)", "times": "5", "rev-vdW-DF2": [2.2, 2.2, -6.0, -2.0, 0.8], "r²SCAN+rVV10": [2.47, 2.47, -8.9, -4.4, -1.2], "optB88-vdW": [2.07, 2.07, -4.7, -0.9, 1.7], "RPBE": [1.39, 1.39, 2.6, 5.1, 6.8], "log10_prefactor": 17.3}, {"step": "2 H* → H2*, with no saddle by assumption", "times": "6", "values": "as above"}, {"step": "H2* → H2(g)", "times": "6", "values": "as above"}]}]}, "competing_reactions": {"fastest_steps_of_each_reactant_and_ligand": {"RhCp(CO)2*": [{"step": "RhCp(CO)2* → RhCp(CO)* + CO*", "rev-vdW-DF2": [-0.39, 0.14, 11.5, 11.7, 11.9], "r²SCAN+rVV10": [-0.48, 0.13, 11.5, 11.8, 11.9], "optB88-vdW": [-0.39, 0.14, 11.4, 11.7, 11.9], "RPBE": [-0.35, 0.15, 11.4, 11.7, 11.9], "bonds_at_the_saddle": "Rh–C 2.53 Å", "log10_prefactor": 13.0}, {"step": "RhCp(CO)2* → Rh(CO)2* + (Cp)*", "values": "as above"}, {"step": "RhCp(CO)2* → Rh(cyclo[CCHCHCHCH])(CO)2* + H*", "rev-vdW-DF2": [-0.58, 0.5, 9.0, 9.7, 10.3], "r²SCAN+rVV10": [-0.66, 0.47, 9.2, 9.9, 10.5], "optB88-vdW": [-0.58, 0.53, 8.6, 9.4, 10.0], "RPBE": [-0.64, 0.37, 10.3, 10.8, 11.2], "bonds_at_the_saddle": "C–H 1.54 Å", "log10_prefactor": 14.1}, {"step": "RhCp(CO)2* → RhCp(CO)2(g)", "rev-vdW-DF2": [4.12, 4.12, -25.5, -17.8, -12.4], "r²SCAN+rVV10": [4.75, 4.75, -32.2, -23.3, -17.1], "optB88-vdW": [3.96, 3.96, -23.8, -16.4, -11.2], "RPBE": [1.67, 1.67, 0.6, 3.8, 6.0], "log10_prefactor": 18.4}], "NH3*": [{"step": "NH3* + O* → NH2* + OH*", "rev-vdW-DF2": [-0.2, 0.51, 6.6, 7.4, 7.9], "r²SCAN+rVV10": [-0.25, 0.55, 6.3, 7.1, 7.7], "optB88-vdW": [-0.2, 0.51, 6.7, 7.4, 7.9], "RPBE": [-0.16, 0.5, 6.7, 7.5, 8.0], "bonds_at_the_saddle": "N–H 1.54 Å, H–O 1.07 Å", "log10_prefactor": 11.9}, {"step": "NH3* → NH3(g)", "rev-vdW-DF2": [1.17, 1.17, 3.5, 5.5, 6.8], "r²SCAN+rVV10": [1.29, 1.29, 2.2, 4.3, 5.8], "optB88-vdW": [1.16, 1.16, 3.6, 5.5, 6.8], "RPBE": [0.64, 0.64, 9.1, 10.1, 10.7], "log10_prefactor": 15.7}, {"step": "NH3* → NH2* + H*", "values": "as above"}], "(Cp)*": [{"step": "(Cp)* → CHCHCHCHCH*", "values": "as above"}, {"step": "(Cp)* → cyclo[CCHCHCHCH]* + H*", "rev-vdW-DF2": [0.83, 1.32, 0.3, 2.5, 4.1], "r²SCAN+rVV10": [0.79, 1.3, 0.5, 2.7, 4.2], "optB88-vdW": [0.85, 1.41, -0.7, 1.7, 3.4], "RPBE": [0.87, 1.39, -0.4, 1.9, 3.6], "bonds_at_the_saddle": "C–H 1.68 Å", "log10_prefactor": 14.1}], "CO*": [{"step": "CO* → CO(g)", "values": "as above"}, {"step": "CO* → C* + O*", "rev-vdW-DF2": [0.24, 2.0, -8.6, -5.0, -2.5], "r²SCAN+rVV10": [0.05, 2.01, -8.7, -5.1, -2.5], "optB88-vdW": [0.37, 2.13, -10.0, -6.1, -3.4], "RPBE": [0.64, 2.31, -11.9, -7.7, -4.8], "bonds_at_the_saddle": "C–O 1.87 Å", "log10_prefactor": 12.6}]}, "the_precursor_alone": {"about": "One dose and purge of the precursor on the clean face at 400 °C, in rev-vdW-DF2's simulation.", "gases_given_off_less_taken_up_per_nm2": {"CO(g)": 6.7, "H2(g)": 5.1, "RhCp(CO)2(g)": -3.3, "CpH(g)": 0.16}, "left_on_each_nm2": {"C*": 5.0, "CCHCHC*": 1.4, "CHCCHC*": 1.3}, "one_of_its_routes": "RhCp(CO)2(g) → Rh(s) + CHCCHC* + 2 CO(g) + 3/2 H2(g) + C*", "steps": [{"step": "RhCp(CO)2(g) → RhCp(CO)2*", "values": "as above"}, {"step": "RhCp(CO)2* → RhCp(CO)* + CO*", "values": "as above"}, {"step": "RhCp(CO)* → Rh(Cp)* + CO*", "rev-vdW-DF2": [0.03, 0.08, 11.9, 12.1, 12.2], "r²SCAN+rVV10": [0.18, 0.18, 11.4, 11.7, 11.9], "optB88-vdW": [-0.09, 0.05, 12.2, 12.3, 12.4], "RPBE": [-0.85, 0.0, 12.7, 12.7, 12.8], "bonds_at_the_saddle": "Rh–O 2.84 Å", "log10_prefactor": 12.8}, {"step": "Rh(Cp)* → Rh* + (Cp)*", "rev-vdW-DF2": [-0.43, 0.63, 5.9, 6.9, 7.6], "r²SCAN+rVV10": [-0.52, 0.53, 6.9, 7.7, 8.3], "optB88-vdW": [-0.39, 0.69, 5.3, 6.4, 7.2], "RPBE": [0.15, 1.29, -1.1, 1.1, 2.7], "bonds_at_the_saddle": "Rh–C 3.10 Å", "log10_prefactor": 12.4}, {"step": "(Cp)* → CHCHCHCHCH*", "values": "as above"}, {"step": "CHCHCHCHCH* → CHCHCCHCH* + H*", "values": "as above"}, {"step": "CHCHCCHCH* → CHCHCCHC* + H*", "values": "as above"}, {"step": "CHCHCCHC* → CHCCHC* + CH*", "values": "as above"}, {"step": "CO* → CO(g)", "times": "2", "values": "as above"}, {"step": "CH* → C* + H*", "values": "as above"}, {"step": "2 H* → H2*, with no saddle by assumption", "times": "3/2", "values": "as above"}, {"step": "H2* → H2(g)", "times": "3/2", "values": "as above"}, {"step": "Rh* → Rh(s)", "values": "as above"}]}, "by_thermodynamics": {"about": "Each reactant's most favourable overall reaction by itself or with the film, whatever its rate, among the calculated solids and this network's gases, by rev-vdW-DF2's free energy at 300 °C.", "RhCp(CO)2": {"reaction": "RhCp(CO)2(g) → Rh(s) + 19/4 C(s) + CO2(g) + 5/4 CH4(g)", "electronic energy, and free energy at 200, 300 and 400 °C with each gas at 1 bar, in eV": {"rev-vdW-DF2": [-3.49, -3.92, -4.01, -4.08], "r²SCAN+rVV10": [-3.61, -4.04, -4.12, -4.2], "optB88-vdW": [-3.52, -3.95, -4.04, -4.11], "RPBE": [-2.49, -2.91, -3.0, -3.07]}, "agreement": "The functionals agree on the sign at 300 °C, where they differ by up to 1.12 eV, or 30% of its mean size."}, "NH3": {"reaction": "NH3(g) → 3/2 H2(g) + 1/2 N2(g)", "electronic energy, and free energy at 200, 300 and 400 °C with each gas at 1 bar, in eV": {"rev-vdW-DF2": [0.84, -0.01, -0.12, -0.24], "r²SCAN+rVV10": [0.99, 0.14, 0.03, -0.09], "optB88-vdW": [0.77, -0.08, -0.19, -0.31], "RPBE": [0.8, -0.05, -0.16, -0.28]}, "agreement": "The functionals disagree on the sign at 300 °C, where they differ by up to 0.22 eV, or 176% of its mean size."}}, "decomposition_in_the_gas": {"method": "Single points in Gaussian bases in our DFT code, on PBE0-D3(BJ) structures, for the single steps that a search with the learned potential OrbMol-v2 found likeliest. Saddles have transition-state theory's rates, and bonds that break without one a ceiling, from rejoining at every collision. The rates are for 10 Pa of the vapour in 100 Pa of N2, and are forward ones alone, so less is lost where the products rejoin. Surfaces, chains and routes of several steps aren't counted, and can be far faster. Against 5 measured rates of silanes' and aluminium alkyls' eliminations at high pressure, the rates were off by a mean factor of 18.1 in ωB97M-V, 19.8 in PBE0-D3(BJ) and 86.0 in r²SCAN-D4. As free-energy barriers, in ωB97M-V, 8 differences between them of over 0.2 eV (0.68 on average) were 29% off, and 100% had the right sign. So ωB97M-V missed our pass mark (tenfold, with differences under 50% off and 85% right in sign). No transition metal's rate was checked, nor the slowing at low pressure. These rates aren't in the simulation.", "RhCp(CO)2": {"fastest_at_400_°C": "RhCp(CO)2 → RhCp(CO) + CO", "log10 of a ceiling on the calculated channels' forward rate per second at 200, 300 and 400 °C": {"ωB97M-V": [-5.1, -1.1, 1.8], "PBE0-D3(BJ)": [-8.3, -3.7, -0.5], "r²SCAN-D4": [-9.8, -5.0, -1.6], "ωB97M(2)": [-7.9, -3.4, -0.2], "CCSD(T)": [-7.0, -2.6, 0.5]}}, "NH3": {"fastest_at_400_°C": "NH3 → NH2 + H", "log10 of a ceiling on the calculated channels' forward rate per second at 200, 300 and 400 °C": {"ωB97M-V": [-38.2, -29.6, -23.6], "PBE0-D3(BJ)": [-36.8, -28.6, -22.7], "r²SCAN-D4": [-36.3, -28.1, -22.3], "ωB97M(2)": [-38.4, -29.8, -23.8], "CCSD(T)": [-37.9, -29.4, -23.5]}}}}, "simulated_growth": {"about": "Simulated every 25 °C. Growth is the metal's atoms a nm² in the last cycle, and counts from 0.15. It's unlimited, as in chemical vapour deposition, if it's over 30 or if a dose of the precursor by itself still deposits over a quarter as much after 200 to 1,900 s of it, on the shared steps, which lack any traps or routes that this cycle's add. That deposit may then still be changing, by tenfold or more. What one reactant deposits otherwise is named at about that share, and etching is a net loss of the metal. Such rates assume an endless supply of gas. Self-limited growth needn't be saturated, since the cycle may clear the residues that stop a reactant by itself. A window is where growth is self-limited, the metal's share of the deposit is within 9 at.% of the film's, the precursor doesn't go on depositing with its residues, and no foreign solid is named. One is named only if it's favoured at the end of every dose (in unlimited growth, of the precursor's), among the elements and the incomplete set of compounds, nearly all binary, that were calculated. The face also has to hold over one atom a nm² of each of its foreign elements, even if only in whole ligands, so a solid may be favoured within a window too. Of several, the one that gains most for each of its atoms is named, though another may be more stable. All four functionals put every checked deposition from a halide, a carbonyl or RuO4 too far uphill, by about half of its enthalpy's mean size, so a lack of growth, or etching, may be false even where they agree.", "doubt": "As the precursor lands, a ligand already lets go of much of its hold on the metal, so its binding includes that, and its first barriers aren't those of the whole molecule. Whether a search finds such a form is partly chance, and can make similar precursors' binding differ by over 2 eV. The precursor's carbon has no sink in the model's main runs, so any that stays shuts the face, and limits the growth by assumption. A lack of deposition by the precursor alone, or a window's upper end, is therefore no sign that it's stable. In the other limit, if its carbon can also become graphite with no barrier, which may be too easy, the precursor alone first goes on depositing at 250 °C in rev-vdW-DF2. Only bare C atoms and chains become graphite, so any other fragments can jam the face, and delay that by over 100 K. Near or below the simulated amounts of C* and N*, DFT's layers rebuild the face or react, so their saturation is unsure, and a real face may go on reacting.", "rev-vdW-DF2": {"outcomes": {"50 to 400 °C": "no growth of Rh, with solid C favoured", "425 to 475 °C": "self-limited growth, with solid C favoured", "500 to 650 °C": "self-limited growth"}, "°C": [100, 150, 200, 250, 300, 350, 400], "Rh in a cycle": [0, 0, 0, 0, 0, 0, 0.073], "Rh from the precursor alone, with no sink for its carbon": [0, 0, 0, 0, 0, 0, 0], "Rh from the precursor alone, if its residues can form solids, and its carbon graphite, with no barrier": [0, 0.027, 0.024, 2.4, 43, 60, 72], "still_changing_in_the_last_cycle": "75 °C", "earlier_cycles_that_did_grow_where_the_last_doesn't,_if_ten_or_more": {"100 °C": 10}, "C left in broken ligands by its first dose": [7.2, 17, 17, 17, 17, 16, 16], "at_400_°C_where_the_cycles_give_no_growth": {"left_on_each_nm2": {"C*": 11, "N*": 3.6, "CCHCHC*": 0.21}, "most_limiting_step": "C* + N* → CN*, in the dose and purge of NH3. Its barrier on the bare face is 2.21 eV. Made ten times faster both ways, it raises the growth a few cycles later from 0.073 to 0.7, the most of 32 tried that pile up no residue. Over the last 20 of 200 more cycles the mean growth is 0.7 with that haste, and 0.073 without."}}, "r²SCAN+rVV10": {"outcomes": {"50 to 425 °C": "no growth of Rh, with solid C favoured", "450 to 475 °C": "self-limited growth, with solid C favoured", "500 to 650 °C": "self-limited growth"}, "°C": [100, 150, 200, 250, 300, 350, 400], "Rh in a cycle": [0.029, 0, 0, 0, 0, 0, 0.051], "Rh from the precursor alone, with no sink for its carbon": [0.026, 0, 0, 0, 0, 0, 0], "Rh from the precursor alone, if its residues can form solids, and its carbon graphite, with no barrier": [0.015, 0.014, 0.025, 0.023, 14, 34, 40], "earlier_cycles_that_did_grow_where_the_last_doesn't,_if_ten_or_more": {"125 °C": 21}, "C left in broken ligands by its first dose": [7.2, 11, 16, 17, 17, 16, 16], "at_400_°C_where_the_cycles_give_no_growth": {"left_on_each_nm2": {"C*": 11, "N*": 6.1}, "most_limiting_step": "C* + N* → CN*, in the dose and purge of NH3. Its barrier on the bare face is 2.33 eV. Made ten times faster both ways, it raises the growth a few cycles later from 0.051 to 0.51, the most of 29 tried that pile up no residue. Over the last 20 of 200 more cycles the mean growth is 0.51 with that haste, and 0.051 without."}}, "optB88-vdW": {"outcomes": {"50 to 425 °C": "no growth of Rh, with solid C favoured", "450 to 500 °C": "self-limited growth, with solid C favoured", "525 to 650 °C": "self-limited growth"}, "°C": [100, 150, 200, 250, 300, 350, 400], "Rh in a cycle": [0, 0, 0, 0, 0, 0, 0.035], "Rh from the precursor alone, with no sink for its carbon": [0, 0, 0, 0, 0, 0, 0], "Rh from the precursor alone, if its residues can form solids, and its carbon graphite, with no barrier": [0, 0.03, 0.14, 4.9, 40, 83, 120], "still_changing_in_the_last_cycle": "75 °C", "C left in broken ligands by its first dose": [5.3, 17, 17, 17, 17, 17, 16], "at_400_°C_where_the_cycles_give_no_growth": {"left_on_each_nm2": {"C*": 10, "N*": 2.0, "CCHCHC*": 0.55}, "most_limiting_step": "C* + N* → CN*, in the dose and purge of NH3. Its barrier on the bare face is 2.18 eV. Made ten times faster both ways, it raises the growth a few cycles later from 0.035 to 0.34, the most of 31 tried that pile up no residue. Over the last 20 of 200 more cycles the mean growth is 0.34 with that haste, and 0.035 without."}}, "RPBE": {"outcomes": {"50 to 525 °C": "no growth of Rh, with solid C favoured", "550 °C": "self-limited growth, with solid C favoured", "575 to 650 °C": "self-limited growth"}, "°C": [100, 150, 200, 250, 300, 350, 400], "Rh in a cycle": [0, 0, 0, 0, 0, 0, 0], "Rh from the precursor alone, with no sink for its carbon": [0, 0.0064, 0, 0, 0, 0, 0], "Rh from the precursor alone, if its residues can form solids, and its carbon graphite, with no barrier": [0.011, 0.028, 0.019, 3.8, 49, 130, 900], "C left in broken ligands by its first dose": [5.2, 11, 13, 13, 12, 12, 9.6], "at_400_°C_where_the_cycles_give_no_growth": {"left_on_each_nm2": {"C*": 6.9, "N*": 0.85}, "most_limiting_step": "C* + N* → CN*, in the dose and purge of NH3. Its barrier on the bare face is 2.14 eV. Made ten times faster both ways, it raises the growth a few cycles later from 0.001 to 0.0088, the most of 34 tried that pile up no residue. Over the last 20 of 200 more cycles the mean growth is 0.0088 with that haste, and 0.001 without."}}, "rev-vdW-DF2, if every adsorbate crowds every other": {"50 to 650 °C": "no growth of Rh, with solid C favoured"}}, "one_simulated_cycle": {"about": "Cycle 17 of rev-vdW-DF2's simulation at 425 °C, on each nm². Only the largest amounts are given.", "doses": [{"dose": "RhCp(CO)2", "gases_given_off_less_taken_up": {"N2(g)": 0.49, "CO(g)": 0.38, "H2(g)": 0.29, "RhCp(CO)2(g)": -0.19, "CpH(g)": 0.0092}, "left_after_its_purge": {"C*": 12, "N*": 1.5, "CHCCHC*": 0.11}}, {"dose": "NH3", "gases_given_off_less_taken_up": {"H2(g)": 1400, "NH3(g)": -970, "N2(g)": 480, "HCN(g)": 0.89}, "left_after_its_purge": {"C*": 11, "N*": 2.5}}]}, "simulated_window_up_to_400_°C": {"rev-vdW-DF2": "none", "r²SCAN+rVV10": "none", "optB88-vdW": "none", "RPBE": "none", "agreement": "No functional has one.", "rev-vdW-DF2, if every adsorbate crowds every other": "none"}}